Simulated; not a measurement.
{"series": "A molecule breaks one of a surface atom's bonds (the proton's relay: none; the surface: α-cristobalite SiO₂(101) with 4.9 single silanols per nm²; the site: 1; the bond: to *O (a back bond); the atom's end groups: F; the atom's bonds to the solid: 3; the reacting element: Ge)", "what_changes": "the etchant", "about": "These values are gathered from the members' own records, and the series may have further members that aren't given here. A pair of members is compared in the methods that have both. The methods disagree on it if two put it in opposite orders, each by more than any stated margin, and it's otherwise too close to tell if one is within that margin. Signs are counted likewise. A percentage is null where the mean size is within the margin. Agreement between methods doesn't show that they're right.", "quantities": [{"quantity": "the barrier from the lowest earlier minimum on the surface to the saddle, in eV", "methods_and_checks": ["Plane-wave PAW DFT on slabs in VASP 6.6.1, with no zero-point terms. A learned potential proposed the structures, r²SCAN+rVV10 converged them, and any other method is a single point on those. Where 17 saddles from the same search were set against experiments, mostly for small molecules on silicon and metals, r²SCAN+rVV10's energy from the gas was off by 0.38 eV on average (70% of their mean size), and too low in 16. Against seven measured activation energies of eliminations from silanes, halodisilanes and germanes in the gas, r²SCAN+rVV10 with zero-point terms was off by 0.18 eV on average (8%), and missed our mark on the changes between like reactions (0.28 eV off, or about 100% of their mean size). On those molecules ωB97M-V (7%) and CCSD(T) (5%) met our marks. The highest step of one atom's removal didn't predict the measured activation energies of eight whole etches of Si and SiO₂, and missed our mark. Three of those, all by halogens or their atoms, had a stage for which no path to a stable product was found, and the other five were off by 0.8 eV on average (about 80%). These checks, and any counts of repeated searches, are from calculations in our DFT code, another code. The quickest 26 of 28 steps that were searched afresh in both codes had the same sort of outcome, though in one a search found only a part of the path. Their r²SCAN+rVV10 barriers and other energies differed by a mean 0.018 eV (under 2%), and by at most 0.05 eV but for two reaction energies (0.13 and 0.28 eV), whose searches probably found different products. The other 2 weren't compared. RPBE has no dispersion term, so can put a state that dispersion binds, as it does a large adsorbed molecule, far too high. The methods' agreement is therefore also counted without it. A value “on a cluster” is a hybrid's on the slab, corrected to the named method on a cluster that is cut from it, and so isn't independent of that hybrid's."], "members": [{"member": "HCl", "r²SCAN+rVV10": 0.99, "CCSD(T) on a cluster": 1.34, "HSE06-D3(BJ)": 1.1, "rev-vdW-DF2": 1.0, "RPBE": 1.13, "ωB97M-V on a cluster": 1.19}, {"member": "HF", "r²SCAN+rVV10": 1.11, "CCSD(T) on a cluster": 1.43, "HSE06-D3(BJ)": 1.26, "rev-vdW-DF2": 1.13, "RPBE": 1.21, "ωB97M-V on a cluster": 1.27}, {"member": "H₂O", "note": "Its own record lists a doubt.", "r²SCAN+rVV10": 1.31, "CCSD(T) on a cluster": 1.63, "HSE06-D3(BJ)": 1.44, "rev-vdW-DF2": 1.28, "RPBE": 1.48, "ωB97M-V on a cluster": 1.48}], "agreement": {"margin": 0.03, "all methods but CCSD(T) on a cluster and RPBE and ωB97M-V on a cluster": {"on_each_member's_sign": {"agree": 3, "disagree": 0}, "on_each_pair's_order": {"agree": 3, "disagree": 0}}, "all methods": {"on_each_member's_sign": {"agree": 3, "disagree": 0}, "on_each_pair's_order": {"agree": 3, "disagree": 0}}, "HSE06-D3(BJ) against r²SCAN+rVV10": {"on_each_member's_sign": {"agree": 3, "disagree": 0}, "on_each_pair's_order": {"agree": 3, "disagree": 0}, "mean_difference": 0.13, "mean_absolute_difference_as_percent_of_the_mean_size": 11.4, "mean_absolute_difference_in_changes_between_members_as_percent_of_their_mean_size": 12.5}, "rev-vdW-DF2 against r²SCAN+rVV10": {"on_each_member's_sign": {"agree": 3, "disagree": 0}, "on_each_pair's_order": {"agree": 3, "disagree": 0}, "mean_difference": 0.0, "mean_absolute_difference_as_percent_of_the_mean_size": 1.8, "mean_absolute_difference_in_changes_between_members_as_percent_of_their_mean_size": 15.6}, "CCSD(T) on a cluster against r²SCAN+rVV10": {"on_each_member's_sign": {"agree": 3, "disagree": 0}, "on_each_pair's_order": {"agree": 3, "disagree": 0}, "mean_difference": 0.33, "mean_absolute_difference_as_percent_of_the_mean_size": 29.0, "mean_absolute_difference_in_changes_between_members_as_percent_of_their_mean_size": 9.4}, "RPBE against r²SCAN+rVV10": {"on_each_member's_sign": {"agree": 3, "disagree": 0}, "on_each_pair's_order": {"agree": 3, "disagree": 0}, "mean_difference": 0.137, "mean_absolute_difference_as_percent_of_the_mean_size": 12.0, "mean_absolute_difference_in_changes_between_members_as_percent_of_their_mean_size": 21.9}, "ωB97M-V on a cluster against r²SCAN+rVV10": {"on_each_member's_sign": {"agree": 3, "disagree": 0}, "on_each_pair's_order": {"agree": 3, "disagree": 0}, "mean_difference": 0.177, "mean_absolute_difference_as_percent_of_the_mean_size": 15.5, "mean_absolute_difference_in_changes_between_members_as_percent_of_their_mean_size": 12.5}}}, {"quantity": "the largest rise on the whole way from the reactants to the products, any desorption included, in eV", "methods_and_checks": ["Plane-wave PAW DFT on slabs in VASP 6.6.1, with no zero-point terms. A learned potential proposed the structures, r²SCAN+rVV10 converged them, and any other method is a single point on those. Where 17 saddles from the same search were set against experiments, mostly for small molecules on silicon and metals, r²SCAN+rVV10's energy from the gas was off by 0.38 eV on average (70% of their mean size), and too low in 16. Against seven measured activation energies of eliminations from silanes, halodisilanes and germanes in the gas, r²SCAN+rVV10 with zero-point terms was off by 0.18 eV on average (8%), and missed our mark on the changes between like reactions (0.28 eV off, or about 100% of their mean size). On those molecules ωB97M-V (7%) and CCSD(T) (5%) met our marks. The highest step of one atom's removal didn't predict the measured activation energies of eight whole etches of Si and SiO₂, and missed our mark. Three of those, all by halogens or their atoms, had a stage for which no path to a stable product was found, and the other five were off by 0.8 eV on average (about 80%). These checks, and any counts of repeated searches, are from calculations in our DFT code, another code. The quickest 26 of 28 steps that were searched afresh in both codes had the same sort of outcome, though in one a search found only a part of the path. Their r²SCAN+rVV10 barriers and other energies differed by a mean 0.018 eV (under 2%), and by at most 0.05 eV but for two reaction energies (0.13 and 0.28 eV), whose searches probably found different products. The other 2 weren't compared. RPBE has no dispersion term, so can put a state that dispersion binds, as it does a large adsorbed molecule, far too high. The methods' agreement is therefore also counted without it. A value “on a cluster” is a hybrid's on the slab, corrected to the named method on a cluster that is cut from it, and so isn't independent of that hybrid's."], "members": [{"member": "HCl", "r²SCAN+rVV10": 0.99, "CCSD(T) on a cluster": 1.34, "HSE06-D3(BJ)": 1.1, "rev-vdW-DF2": 1.0, "RPBE": 1.13, "ωB97M-V on a cluster": 1.19}, {"member": "HF", "r²SCAN+rVV10": 1.11, "CCSD(T) on a cluster": 1.43, "HSE06-D3(BJ)": 1.26, "rev-vdW-DF2": 1.13, "RPBE": 1.21, "ωB97M-V on a cluster": 1.27}, {"member": "H₂O", "note": "Its own record lists a doubt.", "r²SCAN+rVV10": 1.31, "CCSD(T) on a cluster": 1.63, "HSE06-D3(BJ)": 1.44, "rev-vdW-DF2": 1.28, "RPBE": 1.48, "ωB97M-V on a cluster": 1.48}], "agreement": {"margin": 0.03, "all methods but CCSD(T) on a cluster and RPBE and ωB97M-V on a cluster": {"on_each_member's_sign": {"agree": 3, "disagree": 0}, "on_each_pair's_order": {"agree": 3, "disagree": 0}}, "all methods": {"on_each_member's_sign": {"agree": 3, "disagree": 0}, "on_each_pair's_order": {"agree": 3, "disagree": 0}}, "HSE06-D3(BJ) against r²SCAN+rVV10": {"on_each_member's_sign": {"agree": 3, "disagree": 0}, "on_each_pair's_order": {"agree": 3, "disagree": 0}, "mean_difference": 0.13, "mean_absolute_difference_as_percent_of_the_mean_size": 11.4, "mean_absolute_difference_in_changes_between_members_as_percent_of_their_mean_size": 12.5}, "rev-vdW-DF2 against r²SCAN+rVV10": {"on_each_member's_sign": {"agree": 3, "disagree": 0}, "on_each_pair's_order": {"agree": 3, "disagree": 0}, "mean_difference": 0.0, "mean_absolute_difference_as_percent_of_the_mean_size": 1.8, "mean_absolute_difference_in_changes_between_members_as_percent_of_their_mean_size": 15.6}, "CCSD(T) on a cluster against r²SCAN+rVV10": {"on_each_member's_sign": {"agree": 3, "disagree": 0}, "on_each_pair's_order": {"agree": 3, "disagree": 0}, "mean_difference": 0.33, "mean_absolute_difference_as_percent_of_the_mean_size": 29.0, "mean_absolute_difference_in_changes_between_members_as_percent_of_their_mean_size": 9.4}, "RPBE against r²SCAN+rVV10": {"on_each_member's_sign": {"agree": 3, "disagree": 0}, "on_each_pair's_order": {"agree": 3, "disagree": 0}, "mean_difference": 0.137, "mean_absolute_difference_as_percent_of_the_mean_size": 12.0, "mean_absolute_difference_in_changes_between_members_as_percent_of_their_mean_size": 21.9}, "ωB97M-V on a cluster against r²SCAN+rVV10": {"on_each_member's_sign": {"agree": 3, "disagree": 0}, "on_each_pair's_order": {"agree": 3, "disagree": 0}, "mean_difference": 0.177, "mean_absolute_difference_as_percent_of_the_mean_size": 15.5, "mean_absolute_difference_in_changes_between_members_as_percent_of_their_mean_size": 12.5}}}, {"quantity": "the saddle's energy from the gas, in eV", "methods_and_checks": ["Plane-wave PAW DFT on slabs in VASP 6.6.1, with no zero-point terms. A learned potential proposed the structures, r²SCAN+rVV10 converged them, and any other method is a single point on those. Where 17 saddles from the same search were set against experiments, mostly for small molecules on silicon and metals, r²SCAN+rVV10's energy from the gas was off by 0.38 eV on average (70% of their mean size), and too low in 16. Against seven measured activation energies of eliminations from silanes, halodisilanes and germanes in the gas, r²SCAN+rVV10 with zero-point terms was off by 0.18 eV on average (8%), and missed our mark on the changes between like reactions (0.28 eV off, or about 100% of their mean size). On those molecules ωB97M-V (7%) and CCSD(T) (5%) met our marks. The highest step of one atom's removal didn't predict the measured activation energies of eight whole etches of Si and SiO₂, and missed our mark. Three of those, all by halogens or their atoms, had a stage for which no path to a stable product was found, and the other five were off by 0.8 eV on average (about 80%). These checks, and any counts of repeated searches, are from calculations in our DFT code, another code. The quickest 26 of 28 steps that were searched afresh in both codes had the same sort of outcome, though in one a search found only a part of the path. Their r²SCAN+rVV10 barriers and other energies differed by a mean 0.018 eV (under 2%), and by at most 0.05 eV but for two reaction energies (0.13 and 0.28 eV), whose searches probably found different products. The other 2 weren't compared. RPBE has no dispersion term, so can put a state that dispersion binds, as it does a large adsorbed molecule, far too high. The methods' agreement is therefore also counted without it. A value “on a cluster” is a hybrid's on the slab, corrected to the named method on a cluster that is cut from it, and so isn't independent of that hybrid's."], "members": [{"member": "HCl", "r²SCAN+rVV10": 0.49, "CCSD(T) on a cluster": 0.86, "HSE06-D3(BJ)": 0.61, "rev-vdW-DF2": 0.52, "RPBE": 0.97, "ωB97M-V on a cluster": 0.71}, {"member": "HF", "r²SCAN+rVV10": 0.42, "CCSD(T) on a cluster": 0.81, "HSE06-D3(BJ)": 0.64, "rev-vdW-DF2": 0.5, "RPBE": 0.85, "ωB97M-V on a cluster": 0.65}, {"member": "H₂O", "note": "Its own record lists a doubt.", "r²SCAN+rVV10": 0.59, "CCSD(T) on a cluster": 0.96, "HSE06-D3(BJ)": 0.77, "rev-vdW-DF2": 0.62, "RPBE": 1.13, "ωB97M-V on a cluster": 0.81}], "agreement": {"margin": 0.03, "all methods but CCSD(T) on a cluster and RPBE and ωB97M-V on a cluster": {"on_each_member's_sign": {"agree": 3, "disagree": 0}, "on_each_pair's_order": {"agree": 2, "disagree": 0, "too_close_to_tell": 1}}, "all methods": {"on_each_member's_sign": {"agree": 3, "disagree": 0}, "on_each_pair's_order": {"agree": 2, "disagree": 0, "too_close_to_tell": 1}}, "HSE06-D3(BJ) against r²SCAN+rVV10": {"on_each_member's_sign": {"agree": 3, "disagree": 0}, "on_each_pair's_order": {"agree": 2, "disagree": 0, "too_close_to_tell": 1}, "mean_difference": 0.173, "mean_absolute_difference_as_percent_of_the_mean_size": 34.7, "mean_absolute_difference_in_changes_between_members_as_percent_of_their_mean_size": 58.8}, "rev-vdW-DF2 against r²SCAN+rVV10": {"on_each_member's_sign": {"agree": 3, "disagree": 0}, "on_each_pair's_order": {"agree": 2, "disagree": 0, "too_close_to_tell": 1}, "mean_difference": 0.0467, "mean_absolute_difference_as_percent_of_the_mean_size": 9.3, "mean_absolute_difference_in_changes_between_members_as_percent_of_their_mean_size": 29.4}, "CCSD(T) on a cluster against r²SCAN+rVV10": {"on_each_member's_sign": {"agree": 3, "disagree": 0}, "on_each_pair's_order": {"agree": 3, "disagree": 0}, "mean_difference": 0.377, "mean_absolute_difference_as_percent_of_the_mean_size": 75.3, "mean_absolute_difference_in_changes_between_members_as_percent_of_their_mean_size": 11.8}, "RPBE against r²SCAN+rVV10": {"on_each_member's_sign": {"agree": 3, "disagree": 0}, "on_each_pair's_order": {"agree": 3, "disagree": 0}, "mean_difference": 0.483, "mean_absolute_difference_as_percent_of_the_mean_size": 96.7, "mean_absolute_difference_in_changes_between_members_as_percent_of_their_mean_size": 64.7}, "ωB97M-V on a cluster against r²SCAN+rVV10": {"on_each_member's_sign": {"agree": 3, "disagree": 0}, "on_each_pair's_order": {"agree": 3, "disagree": 0}, "mean_difference": 0.223, "mean_absolute_difference_as_percent_of_the_mean_size": 44.7, "mean_absolute_difference_in_changes_between_members_as_percent_of_their_mean_size": 5.9}}}, {"quantity": "the adsorption energy, in eV", "methods_and_checks": ["Plane-wave PAW DFT on slabs in VASP 6.6.1, with no zero-point terms. A learned potential proposed the structures, r²SCAN+rVV10 converged them, and any other method is a single point on those. Where 17 saddles from the same search were set against experiments, mostly for small molecules on silicon and metals, r²SCAN+rVV10's energy from the gas was off by 0.38 eV on average (70% of their mean size), and too low in 16. Against seven measured activation energies of eliminations from silanes, halodisilanes and germanes in the gas, r²SCAN+rVV10 with zero-point terms was off by 0.18 eV on average (8%), and missed our mark on the changes between like reactions (0.28 eV off, or about 100% of their mean size). On those molecules ωB97M-V (7%) and CCSD(T) (5%) met our marks. The highest step of one atom's removal didn't predict the measured activation energies of eight whole etches of Si and SiO₂, and missed our mark. Three of those, all by halogens or their atoms, had a stage for which no path to a stable product was found, and the other five were off by 0.8 eV on average (about 80%). These checks, and any counts of repeated searches, are from calculations in our DFT code, another code. The quickest 26 of 28 steps that were searched afresh in both codes had the same sort of outcome, though in one a search found only a part of the path. Their r²SCAN+rVV10 barriers and other energies differed by a mean 0.018 eV (under 2%), and by at most 0.05 eV but for two reaction energies (0.13 and 0.28 eV), whose searches probably found different products. The other 2 weren't compared. RPBE has no dispersion term, so can put a state that dispersion binds, as it does a large adsorbed molecule, far too high. The methods' agreement is therefore also counted without it. A value “on a cluster” is a hybrid's on the slab, corrected to the named method on a cluster that is cut from it, and so isn't independent of that hybrid's."], "members": [{"member": "HCl", "r²SCAN+rVV10": -0.5, "CCSD(T) on a cluster": -0.48, "HSE06-D3(BJ)": -0.49, "rev-vdW-DF2": -0.47, "RPBE": -0.16, "ωB97M-V on a cluster": -0.48}, {"member": "HF", "r²SCAN+rVV10": -0.69, "CCSD(T) on a cluster": -0.61, "HSE06-D3(BJ)": -0.62, "rev-vdW-DF2": -0.63, "RPBE": -0.35, "ωB97M-V on a cluster": -0.62}, {"member": "H₂O", "note": "Its own record lists a doubt.", "r²SCAN+rVV10": -0.72, "CCSD(T) on a cluster": -0.66, "HSE06-D3(BJ)": -0.67, "rev-vdW-DF2": -0.66, "RPBE": -0.35, "ωB97M-V on a cluster": -0.67}], "agreement": {"margin": 0.03, "all methods but CCSD(T) on a cluster and RPBE and ωB97M-V on a cluster": {"on_each_member's_sign": {"agree": 3, "disagree": 0}, "on_each_pair's_order": {"agree": 2, "disagree": 0, "too_close_to_tell": 1}}, "all methods": {"on_each_member's_sign": {"agree": 3, "disagree": 0}, "on_each_pair's_order": {"agree": 2, "disagree": 0, "too_close_to_tell": 1}}, "HSE06-D3(BJ) against r²SCAN+rVV10": {"on_each_member's_sign": {"agree": 3, "disagree": 0}, "on_each_pair's_order": {"agree": 2, "disagree": 0, "too_close_to_tell": 1}, "mean_difference": 0.0433, "mean_absolute_difference_as_percent_of_the_mean_size": 6.8, "mean_absolute_difference_in_changes_between_members_as_percent_of_their_mean_size": 27.3}, "rev-vdW-DF2 against r²SCAN+rVV10": {"on_each_member's_sign": {"agree": 3, "disagree": 0}, "on_each_pair's_order": {"agree": 2, "disagree": 0, "too_close_to_tell": 1}, "mean_difference": 0.05, "mean_absolute_difference_as_percent_of_the_mean_size": 7.9, "mean_absolute_difference_in_changes_between_members_as_percent_of_their_mean_size": 13.6}, "CCSD(T) on a cluster against r²SCAN+rVV10": {"on_each_member's_sign": {"agree": 3, "disagree": 0}, "on_each_pair's_order": {"agree": 2, "disagree": 0, "too_close_to_tell": 1}, "mean_difference": 0.0533, "mean_absolute_difference_as_percent_of_the_mean_size": 8.4, "mean_absolute_difference_in_changes_between_members_as_percent_of_their_mean_size": 27.3}, "RPBE against r²SCAN+rVV10": {"on_each_member's_sign": {"agree": 3, "disagree": 0}, "on_each_pair's_order": {"agree": 2, "disagree": 0, "too_close_to_tell": 1}, "mean_difference": 0.35, "mean_absolute_difference_as_percent_of_the_mean_size": 55.0, "mean_absolute_difference_in_changes_between_members_as_percent_of_their_mean_size": 13.6}, "ωB97M-V on a cluster against r²SCAN+rVV10": {"on_each_member's_sign": {"agree": 3, "disagree": 0}, "on_each_pair's_order": {"agree": 2, "disagree": 0, "too_close_to_tell": 1}, "mean_difference": 0.0467, "mean_absolute_difference_as_percent_of_the_mean_size": 7.3, "mean_absolute_difference_in_changes_between_members_as_percent_of_their_mean_size": 22.7}}}, {"quantity": "the reaction energy, in eV", "methods_and_checks": ["Plane-wave PAW DFT on slabs in VASP 6.6.1, with no zero-point terms. A learned potential proposed the structures, r²SCAN+rVV10 converged them, and any other method is a single point on those. Where 17 saddles from the same search were set against experiments, mostly for small molecules on silicon and metals, r²SCAN+rVV10's energy from the gas was off by 0.38 eV on average (70% of their mean size), and too low in 16. Against seven measured activation energies of eliminations from silanes, halodisilanes and germanes in the gas, r²SCAN+rVV10 with zero-point terms was off by 0.18 eV on average (8%), and missed our mark on the changes between like reactions (0.28 eV off, or about 100% of their mean size). On those molecules ωB97M-V (7%) and CCSD(T) (5%) met our marks. The highest step of one atom's removal didn't predict the measured activation energies of eight whole etches of Si and SiO₂, and missed our mark. Three of those, all by halogens or their atoms, had a stage for which no path to a stable product was found, and the other five were off by 0.8 eV on average (about 80%). These checks, and any counts of repeated searches, are from calculations in our DFT code, another code. The quickest 26 of 28 steps that were searched afresh in both codes had the same sort of outcome, though in one a search found only a part of the path. Their r²SCAN+rVV10 barriers and other energies differed by a mean 0.018 eV (under 2%), and by at most 0.05 eV but for two reaction energies (0.13 and 0.28 eV), whose searches probably found different products. The other 2 weren't compared. RPBE has no dispersion term, so can put a state that dispersion binds, as it does a large adsorbed molecule, far too high. The methods' agreement is therefore also counted without it. A value “on a cluster” is a hybrid's on the slab, corrected to the named method on a cluster that is cut from it, and so isn't independent of that hybrid's."], "members": [{"member": "HCl", "note": "It's to the lowest product found, which is at another bond or site than the path. The path's own is -0.01 eV in r²SCAN+rVV10.", "r²SCAN+rVV10": -0.42, "HSE06-D3(BJ)": -0.37, "rev-vdW-DF2": -0.36, "RPBE": 0.09}, {"member": "HF", "note": "It's to the lowest product found, which is at another bond or site than the path. The path's own is +0.17 eV in r²SCAN+rVV10.", "r²SCAN+rVV10": -0.35, "HSE06-D3(BJ)": -0.19, "rev-vdW-DF2": -0.24, "RPBE": 0.06}, {"member": "H₂O", "note": "Its own record lists a doubt. It's to the lowest product found. The path's own is -0.10 eV in r²SCAN+rVV10.", "r²SCAN+rVV10": -0.28, "HSE06-D3(BJ)": -0.16, "rev-vdW-DF2": -0.21, "RPBE": 0.15}], "agreement": {"margin": 0.03, "all methods but RPBE": {"on_each_member's_sign": {"agree": 3, "disagree": 0}, "on_each_pair's_order": {"agree": 2, "disagree": 0, "too_close_to_tell": 1}}, "all methods": {"on_each_member's_sign": {"agree": 0, "disagree": 3}, "on_each_pair's_order": {"agree": 1, "disagree": 0, "too_close_to_tell": 2}}, "HSE06-D3(BJ) against r²SCAN+rVV10": {"on_each_member's_sign": {"agree": 3, "disagree": 0}, "on_each_pair's_order": {"agree": 2, "disagree": 0, "too_close_to_tell": 1}, "mean_difference": 0.11, "mean_absolute_difference_as_percent_of_the_mean_size": 31.4, "mean_absolute_difference_in_changes_between_members_as_percent_of_their_mean_size": 78.6}, "rev-vdW-DF2 against r²SCAN+rVV10": {"on_each_member's_sign": {"agree": 3, "disagree": 0}, "on_each_pair's_order": {"agree": 2, "disagree": 0, "too_close_to_tell": 1}, "mean_difference": 0.08, "mean_absolute_difference_as_percent_of_the_mean_size": 22.9, "mean_absolute_difference_in_changes_between_members_as_percent_of_their_mean_size": 35.7}, "RPBE against r²SCAN+rVV10": {"on_each_member's_sign": {"agree": 0, "disagree": 3}, "on_each_pair's_order": {"agree": 2, "disagree": 0, "too_close_to_tell": 1}, "mean_difference": 0.45, "mean_absolute_difference_as_percent_of_the_mean_size": 128.6, "mean_absolute_difference_in_changes_between_members_as_percent_of_their_mean_size": 71.4}}}]}